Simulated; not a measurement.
{"formula": "Ni3Pd3Ge2Si", "space_group": "P-62m", "property": "Bader charges", "method": {"name": "r²SCAN, with Bader's analysis of the density", "program": "our DFT code", "known_error": "In our tests on over 100 crystals, our DFT code's and VASP's mean charges of an element differed by 0.01 e in the median, and by about 0.3 e at most, in perchlorates, where our DFT code's match a calculation with all the electrons."}, "notes": ["A Bader charge is not an oxidation state: in a salt it's usually smaller, and in an alloy it also counts how the atoms share the space.", "Our own script averages the atoms' charges, and gives any maximum of the density on a bond between two like atoms of a non-metal or metalloid to those atoms.", "Electrons between the atoms, as in an electride, count as an atom's unless the density has a maximum there."], "values": {"mean_charges_e": {"Ni": -0.09, "Pd": -0.29, "Ge": 0.27, "Si": 0.6}, "mean_basin_volumes_Å3": {"Ni": 11.3, "Pd": 15.8, "Ge": 13.0, "Si": 10.3}}, "structure": {"cell": {"a": 6.198, "c": 3.53}, "sites": [["Ni", "3f", 0.246, 0, 0], ["Pd", "3g", 0.6061, 0, 0.5], ["Ge", "2c", "1/3", "2/3", 0], ["Si", "1b", 0, 0, 0.5]], "relaxed_in": "r²SCAN", "starting_structure": "a calculated one from the Open Quantum Materials Database"}, "ground_state": {"method": "r²SCAN", "program": "our DFT code", "energy_above_hull_meV_per_atom": 22, "magnetic_order": "none"}, "run_times": {"this_property": ["Our DFT code, r²SCAN single point with Bader charges (9 atoms, 896 k-points): 43 s on 4 vCPUs (AMD EPYC)."]}}